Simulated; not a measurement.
{"step": "HCOOH* → COOH* + H*", "covered_by": "dmpd*, 2 in the cell, or 1.3 a nm²", "abbreviations": {"dmpd": "2,4-dimethylpentadienyl, C7H11"}, "face": "Ru(0001)", "about": "Part of a network of reactions for the thermal atomic layer deposition of Ru on itself. The slab was cut from the crystal at rev-vdW-DF2's lattice (a = 2.711, c = 4.276 Å), and is 6.4 Å thick, with its lowest 50% of atoms held. In rev-vdW-DF2's tests of this slab with Cl, CO and an adatom, a finer k-mesh than the energies' moved an energy of adsorption by up to 0.01 eV (0.5%), a wider cell (where the site was the same) by 0.01 eV (0.6%), and more held layers by 0.07 eV (3.3%), where the percentages are of those energies' mean size.", "method": "Plane-wave PAW DFT in our DFT code. rev-vdW-DF2 made the structures and vibrations, from starts that learned potentials proposed, and r²SCAN+rVV10, optB88-vdW and RPBE are single points on those structures. optB88-vdW is close kin to rev-vdW-DF2, so their agreement shows little. RPBE has no dispersion, so it binds large fragments too weakly, to the slab and to each other. A star marks what is adsorbed. Energies are electronic, with no zero-point energy unless they say so. PET-MAD ran with D3 dispersion. The slab is Ru100, with its lowest 50 atoms held, in a cell of 1.59 nm² by 25 Å, with a dipole correction. Its k-mesh is 2×2 shifted for structures and 3×3 shifted for energies, which are extrapolated from a Gaussian smearing of 0.2 eV. Each energy had a search for lower electronic states. rev-vdW-DF2's also tested for a magnet, and the other methods have spin only where it found one. In a bond or a structure the slab's atoms are marked (s) and the layer's (l), and z is from the slab's highest atom under the layer alone. Atoms count as bonded within 1.22 times the sum of their covalent radii plus 0.1 Å, and hollows of different stacking aren't told apart. Wavenumbers are with the slab held still, so by the reduced mass the stretch of a bond to one of its atoms is too low, by up to about half where that atom is much the lighter. The layer is held still too, so the stretch of a heavy atom's bond to one of its light atoms can be several times too low. The layer's copies are spectators, and whatever the equation names is added to them. Every structure has that same count, which stay whole on the slab but are arranged anew, and its energy is taken against the layer alone, as its own search arranged it, which needn't be the lowest way. What is added can squeeze the spectators into the rest of a small cell, which can cost more than on a wide face at this coverage. Only a metal atom that is added, bare or in a complex, may bond to spectators, and not if one of its ligands is their like. Any other bond to one counts as another species, and so as another step. Whether such a layer would form, or last at a process's temperature, isn't tested here. Each reactant and product is at its lowest found, in a cell of its own with the whole layer.", "the_layer_alone_in_rev-vdW-DF2": {"copies_by_their_bonds": {"C to 1 Ru (×3); C to 3 Ru (×2); H to 1 Ru": 2}}, "search": "The learned potential PET-MAD began 18 scans and 40 guesses with the bonds half made, tried tops in 64 further arrangements of the spectators, and refined the lowest. DFT tried 3 of its lowest paths, and a lower one may exist. Moves between sites, of the spectators too, are taken to be faster than the step.", "known_errors": ["Against 15 barriers of small molecules on Ru, Rh, Ir and NiAl, derived from measurements (three are those of functionals that match molecular beams, one of them RPBE), the mean absolute error was 0.41 eV (46% of the mean size) in rev-vdW-DF2, 0.50 (55%) in r²SCAN+rVV10, 0.35 (39%) in optB88-vdW and 0.16 (18%) in RPBE. On average rev-vdW-DF2 put the 7 from the gas 0.56 eV (77%) too low, the 5 splittings on the surface 0.29 eV (31%) too low and the 3 recombinations 0.28 eV (22%) too high. In rev-vdW-DF2, 29 differences between them of over 0.2 eV (0.87 on average) were 58% off, and 86% had the right sign. So rev-vdW-DF2 missed our pass mark (0.2 eV and 25%, with differences under 50% off and 85% right in sign). RPBE met it. Trends between faces are barely tested. No measured case had a halogen, a precursor or a large ligand, or was on Mo or a silicide.", "That check is of clean faces. Among spectators only two values were checked, water's binding among O on Ru and CO's barrier to burning among O on Rh (with 0.44 of a layer, against the measured 0.5), and the mean absolute error was 0.18 eV (20% of the mean size) in rev-vdW-DF2, 0.33 (37%) in r²SCAN+rVV10, 0.18 (21%) in optB88-vdW and 0.27 (30%) in RPBE. These are too few for a pass.", "A lower arrangement may exist. A fragment that is no step's reactant has seldom had such a start.", "Of 161 random states and tops on covered faces, a search twice as long from another seed found one lower by over 0.1 eV for 29 (18%), by 1.12 eV at most, and only a higher one for 25. It found one for 1 of the 2 that had none.", "In 14 random cases with no spin in the narrower cells, VASP's r²SCAN+rVV10 gave the saddles' heights over their two ends within 0.008 eV of this program's on average (1.0% of their mean size), and 0.04 eV at worst."], "outcome": "The top is a saddle that was converged on DFT's forces, with a negative curvature along its mode. DFT relaxations from its two sides gave the structures before and after it. Those could stop at 0.05 eV/Å, so either may be a shelf and no true minimum.", "top_above_the_reactants_eV": {"covered": {"rev-vdW-DF2": 0.26, "r²SCAN+rVV10": 0.16, "optB88-vdW": 0.35, "RPBE": 0.54, "range": "0.38 eV, 116% of their mean size (0.19 eV without RPBE)"}, "clean": {"rev-vdW-DF2": 0.22, "r²SCAN+rVV10": 0.06, "optB88-vdW": 0.34, "RPBE": 0.55}}, "top_above_the_free_molecule_eV": {"covered": {"rev-vdW-DF2": -0.53, "r²SCAN+rVV10": -0.74, "optB88-vdW": -0.56, "RPBE": 0.44, "range": "1.18 eV, 208% of their mean size (0.21 eV without RPBE)", "signs": "differ, but only by RPBE's"}, "clean": {"rev-vdW-DF2": -0.62, "r²SCAN+rVV10": -0.96, "optB88-vdW": -0.52, "RPBE": 0.36}}, "top_above_the_products_eV": {"covered": {"rev-vdW-DF2": 1.04, "r²SCAN+rVV10": 1.14, "optB88-vdW": 0.94, "RPBE": 1.13, "range": "0.20 eV, 19% of their mean size (0.20 eV without RPBE)"}, "clean": {"rev-vdW-DF2": 0.96, "r²SCAN+rVV10": 0.91, "optB88-vdW": 0.98, "RPBE": 1.09}}, "reaction_energy_eV": {"covered": {"rev-vdW-DF2": -0.78, "r²SCAN+rVV10": -0.98, "optB88-vdW": -0.59, "RPBE": -0.59, "range": "0.39 eV, 53% of their mean size (0.39 eV without RPBE)", "signs": "agree"}, "clean": {"rev-vdW-DF2": -0.73, "r²SCAN+rVV10": -0.86, "optB88-vdW": -0.64, "RPBE": -0.55}}, "rise_of_the_top_from_the_clean_face_eV": {"rev-vdW-DF2": 0.09, "r²SCAN+rVV10": 0.22, "optB88-vdW": -0.03, "RPBE": 0.08, "range": "0.25 eV, 238% of their mean size (0.25 eV without RPBE)", "signs": "too near zero to tell"}, "rates": {"about": "By transition-state theory, at kT/h over the highest in free energy of the top and the two sides, with no tunnelling, diffusion or count of equivalent paths. Where two fragments meet, a constant is per site, and is to be multiplied by both coverages. The adsorbate's atoms vibrate harmonically on a rigid slab, with imaginary modes and those under 50 cm⁻¹ raised to that, which understates the entropy of what is loosely bound. They leave out the layer's own vibrations and the entropy of its arrangements.", "°C": [200, 300, 400], "forward": {"rev-vdW-DF2_zero_point_change_to_the_top_eV": -0.07, "rev-vdW-DF2_prefactor_over_the_top_at_300_°C_per_s": "1.2e+12", "log10_rate_constant_per_s": {"rev-vdW-DF2": [10.0, 10.4, 10.6], "r²SCAN+rVV10": [11.0, 11.2, 11.4], "optB88-vdW": [9.0, 9.6, 10.0], "RPBE": [7.0, 7.9, 8.5], "range": [4.0, 3.3, 2.9], "range_without_RPBE": [2.0, 1.6, 1.4]}}, "backward": {"rev-vdW-DF2_zero_point_change_to_the_top_eV": 0.04, "rev-vdW-DF2_prefactor_over_the_top_at_300_°C_per_s": "2.4e+12", "log10_rate_constant_per_s": {"rev-vdW-DF2": [0.8, 2.9, 4.3], "r²SCAN+rVV10": [-0.3, 2.0, 3.5], "optB88-vdW": [1.9, 3.7, 5.0], "RPBE": [-0.1, 2.1, 3.6], "range": [2.2, 1.7, 1.5], "range_without_RPBE": [2.2, 1.7, 1.5]}}, "from_the_gas": {"about": "Of an ideal gas that is trapped at every collision, and then either leaves or takes this step, on 15 sites a nm². It assumes a free way to where the path begins, which may be a ready hole in the layer, so the real chance may be orders of magnitude lower.", "collisions_per_site_and_s_at_10_Pa": [12000.0, 11000.0, 10000.0], "log10_chance_per_collision_if_the_way_in_is_free": {"rev-vdW-DF2": [0.0, -0.2, -0.5], "r²SCAN+rVV10": [0.0, 0.0, 0.0], "optB88-vdW": [0.0, -0.1, -0.4], "RPBE": [-9.0, -8.2, -7.6], "range": [9.0, 8.2, 7.6], "range_without_RPBE": [0.0, 0.2, 0.5]}}}, "in_rev-vdW-DF2": {"apart": {"HCOOH*": "O to 1 Ru", "H*": "H to 3 Ru", "COOH*": "O to 1 Ru; C to 1 Ru"}, "along_the_path": {"before": {"eV_against_the_top_on_the_structures_mesh": -0.01, "parting_C2–H3_Å": 1.12, "bonded": "O to 1 Ru (×2); C to 1 Ru"}, "top": {"eV_against_the_top_on_the_structures_mesh": 0.0, "parting_C2–H3_Å": 1.17, "bonded": "O to 1 Ru (×2); C to 2 Ru"}, "after": {"eV_against_the_top_on_the_structures_mesh": -1.02, "parting_C2–H3_Å": 2.64, "bonded": "O to 1 Ru; C to 1 Ru; H to 3 Ru"}}, "at_the_top": {"bonds_to_the_slab_Å": {"O1–Ru(s)": [2.11], "C2–Ru(s)": [2.28, 2.32], "O4–Ru(s)": [2.33]}, "own_bonds_Å": {"O1–C2": 1.29, "C2–H3": 1.17, "C2–O4": 1.43, "O4–H5": 0.99}, "bader_charge_e": -0.53, "bader_charges_e": {"O1": -1.05, "C2": 0.96, "H3": 0.04, "O4": -1.02, "H5": 0.54}, "work_function_eV": {"the_layer_alone": 3.85, "with_it": 3.95}, "wavenumbers_cm-1": "58 107 161 208 251 330 547 556 792 1016 1101 1136 1333 2263 3299", "to_the_nearest_spectators_Å": ["O1–H(l) 2.75", "O1–C(l) 3.33"], "structure_Å": "O1 0.00 0.00 2.00; C2 -1.02 0.72 1.69; H3 -0.98 1.86 1.92; O4 -2.26 0.16 2.14; H5 -2.95 0.88 2.08; Ru(s) 0.14 -0.21 -0.09; Ru(s) -1.25 2.16 -0.07; Ru(s) -2.63 -0.26 -0.13; H(l) -0.60 -2.68 2.07; C(l) 3.33 -0.01 1.97"}}, "notes": ["Some of the clean face's values are from a cell of another width."], "doubts": ["The barrier to getting through the layer from the gas has no estimate here, and may be what limits this step.", "Some of these results are doubtful; see the notes after them."], "notes_on_the_results": {"doubts": ["On a rigid slab the saddle has no imaginary mode, so its lowest one is left out of the rates."]}, "run_times": ["a search for a fragment's layers with the learned potential PET-MAD (244 atoms): 5,777 s on 16 vCPUs (AMD EPYC).", "anneals by molecular dynamics, and relaxations with a learned potential, and not DFT (136 atoms): 109 s on one shared H100.", "relaxations with a learned potential, and not DFT (136 atoms): 1 s on one shared H100.", "rev-vdW-DF2 relaxation of a slab in our DFT code, 4 runs (136 atoms): 282 to 364 s each on 16 vCPUs (AMD EPYC).", "rev-vdW-DF2 single point on a slab in our DFT code, with a search for lower electronic states, 4 runs (136 to 141 atoms): 92 to 2,761 s each on 16 vCPUs (AMD EPYC, Intel Xeon).", "a search for a fragment's poses with the learned potential PET-MAD (105 atoms): 618 s on 16 vCPUs (AMD EPYC).", "a search for a step's saddles with the learned potential PET-MAD, 2 runs (105 to 141 atoms): 1,559 to 3,615 s each on 16 vCPUs (Intel Xeon).", "a search for a fragment's poses among spectators with the learned potential PET-MAD (141 atoms): 555 s on 16 vCPUs (AMD EPYC).", "rev-vdW-DF2 search for a saddle and its ends in our DFT code, with the learned potential PET-MAD choosing the steps (141 atoms): 1,700 s on 16 vCPUs (AMD EPYC).", "r²SCAN+rVV10 single point on a slab in our DFT code, with a search for lower electronic states, 2 runs (136 to 141 atoms): 412 to 489 s each on 16 vCPUs (AMD EPYC).", "optB88-vdW single point on a slab in our DFT code, with a search for lower electronic states, 2 runs (136 to 141 atoms): 145 to 261 s each on 16 vCPUs (AMD EPYC, Intel Xeon).", "RPBE single point on a slab in our DFT code, with a search for lower electronic states, 2 runs (136 to 141 atoms): 108 to 117 s each on 16 vCPUs (AMD EPYC).", "rev-vdW-DF2 force constants of an adsorbate by finite differences in our DFT code (141 atoms): 1,080 s on 16 vCPUs (AMD EPYC)."]}